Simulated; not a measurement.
{"formula": "Cu4HfSe4", "space_group": "I-42m", "property": "infrared spectrum", "method": {"name": "r²SCAN, from the harmonic vibrations at Γ and the Born charges", "program": "dft", "known_error": "In our tests of r²SCAN on 200 measured infrared and Raman lines of 41 crystals, half of the frequencies were within 1.6% and nine in ten within 7%, soft ones worst, but no intensity was compared with a measurement."}, "notes": ["By symmetry, the optical modes are 3A1 + B1, seen in Raman spectra alone; 4B2 + 7E, seen in both Raman and infrared spectra; and 2A2, seen in neither.", "Only a few kinds of bond are examined in naming a mode's motion, so it may also stretch others.", "The lines are at their harmonic, transverse frequencies. Stability away from Γ wasn't calculated. Intensities are areas, averaged over directions and for a mole of the formula as it's written. A relative one has the largest as 100, and is null where symmetry forbids the line. Brackets give the direction of the field that is absorbed. Only the main shares of the kinetic energy are given.", "The values leave out spin–orbit coupling.", "The remaining notes are on the crystal's structure and ground state.", "r²SCAN puts Cu's and Ag's filled d levels too high, so such a compound's gap is typically 0.6 to 1.1 eV too narrow, and can close."], "structure": {"cell": {"a": 5.704, "c": 11.436}, "sites": [["Cu", "4c", 0, 0.5, 0], ["Cu", "4e", 0, 0, 0.2449], ["Hf", "2a", 0, 0, 0], ["Se", "8i", 0.2446, 0.2446, 0.3729]], "relaxed_in": "r²SCAN", "starting_structure": "a calculated one from the Alexandria database"}, "values": {"infrared_active_lines": 11, "strongest_line_cm-1": 265, "its_intensity_km_per_mol": 243, "total_intensity_km_per_mol": 483, "highest_polar_longitudinal_frequency_cm-1": 272, "lines": [{"frequency_cm-1": 65, "symmetry": "E (⊥ c)", "relative_intensity": 0, "raman_active": true, "kinetic_energy": "Cu 61%, Se 38%"}, {"frequency_cm-1": 75, "symmetry": "A2", "relative_intensity": null, "raman_active": false, "kinetic_energy": "Cu 73%, Se 27%"}, {"frequency_cm-1": 98, "symmetry": "E (⊥ c)", "relative_intensity": 5, "raman_active": true, "kinetic_energy": "Cu 88%"}, {"frequency_cm-1": 101, "symmetry": "B2 (∥ c)", "relative_intensity": 0, "raman_active": true, "kinetic_energy": "Cu 49%, Hf 35%, Se 16%"}, {"frequency_cm-1": 104, "symmetry": "E (⊥ c)", "relative_intensity": 0, "raman_active": true, "kinetic_energy": "Cu 47%, Hf 40%"}, {"frequency_cm-1": 112, "symmetry": "A1", "relative_intensity": null, "raman_active": true, "kinetic_energy": "Cu 69%, Se 31%"}, {"frequency_cm-1": 135, "symmetry": "E (⊥ c)", "relative_intensity": 0, "raman_active": true, "kinetic_energy": "Cu 61%, Se 31%"}, {"frequency_cm-1": 145, "symmetry": "B1", "relative_intensity": null, "raman_active": true, "kinetic_energy": "Se 100%"}, {"frequency_cm-1": 148, "symmetry": "B2 (∥ c)", "relative_intensity": 0, "raman_active": true, "kinetic_energy": "Cu 55%, Se 34%"}, {"frequency_cm-1": 158, "symmetry": "B2 (∥ c)", "relative_intensity": 19, "raman_active": true, "kinetic_energy": "Cu 59%, Se 39%", "motion": "stretches Cu–Se"}, {"frequency_cm-1": 159, "symmetry": "E (⊥ c)", "relative_intensity": 19, "raman_active": true, "kinetic_energy": "Cu 55%, Se 45%", "motion": "stretches Cu–Se"}, {"frequency_cm-1": 160, "symmetry": "A2", "relative_intensity": null, "raman_active": false, "kinetic_energy": "Se 73%, Cu 27%", "motion": "stretches Cu–Se"}, {"frequency_cm-1": 161, "symmetry": "E (⊥ c)", "relative_intensity": 13, "raman_active": true, "kinetic_energy": "Se 52%, Cu 47%", "motion": "stretches Cu–Se"}, {"frequency_cm-1": 165, "symmetry": "A1", "relative_intensity": null, "raman_active": true, "kinetic_energy": "Se 75%, Cu 25%", "motion": "stretches Cu–Se"}, {"frequency_cm-1": 251, "symmetry": "A1", "relative_intensity": null, "raman_active": true, "kinetic_energy": "Se 94%", "motion": "stretches Cu–Se and Hf–Se"}, {"frequency_cm-1": 265, "symmetry": "E (⊥ c)", "relative_intensity": 100, "raman_active": true, "kinetic_energy": "Se 67%, Hf 27%", "motion": "stretches Hf–Se and Cu–Se"}, {"frequency_cm-1": 265, "symmetry": "B2 (∥ c)", "relative_intensity": 41, "raman_active": true, "kinetic_energy": "Se 69%, Hf 28%", "motion": "stretches Hf–Se"}]}, "ground_state": {"method": "r²SCAN", "program": "dft", "energy_above_hull_meV_per_atom": 48, "magnetic_order": "none"}, "notes_on_the_results": {"notes": ["The Born charges, as means over directions and each element's atoms, are 0.70 for Cu, 2.26 for Hf and −1.26 for Se. A line's dipole needn't follow from the mean Born charges, since their principal values run from 0.28 to 1.02 for Cu and from −2.20 to −0.78 for Se."]}, "run_times": {"this_property": ["r²SCAN DFPT Γ-point phonons, permittivity and Born charges with their ground state (9 atoms, 75 k-points, further k-points of its own for the field's response): 2.5 min on 4 vCPUs (Intel Xeon Platinum 8124M)."]}}